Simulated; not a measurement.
{"fragment": "CH3C(CH)CH3", "formula": "C4H7", "face": "TaSi₂(10-12)", "about": "Part of a network of reactions for the thermal atomic layer deposition of TaSi2 on itself. The slab was cut from the crystal at rev-vdW-DF2's lattice (a = 4.800, c = 6.586 Å), and is 7.6 Å thick, with its lowest 52% of atoms held and Si outermost. In rev-vdW-DF2 it had the lowest surface energy of 24 endings of 6 low-index faces that aren't polar, each in its smallest cell, at chemical potentials midway between those of the film's equilibria with its two neighbouring solids. In rev-vdW-DF2's tests of this slab with Cl, CO and an adatom, a finer k-mesh than the energies' moved an energy of adsorption by up to 0.009 eV (0.6%), a wider cell (where the site was the same) by 0.01 eV (0.7%), and more held layers by 0.06 eV (3.8%), where the percentages are of those energies' mean size.", "method": "Plane-wave PAW DFT. rev-vdW-DF2 made the structures and vibrations, from starts that learned potentials proposed, and r²SCAN+rVV10, optB88-vdW and RPBE are single points on those structures. optB88-vdW is close kin to rev-vdW-DF2, so their agreement shows little, and RPBE has no dispersion, so it binds large fragments too weakly. A star marks what is adsorbed. Each fragment is alone in its cell on a clean face, where a film that grows is crowded and rough. Energies are electronic, with no zero-point energy unless they say so. The slab is Ta27Si60, with its lowest 45 atoms held, in a cell of 1.53 nm² by 25 Å, with a dipole correction. Its k-mesh is 2×2 shifted for structures and 3×3 shifted for energies, which are extrapolated from a Gaussian smearing of 0.2 eV. Each energy had a search for lower electronic states. rev-vdW-DF2's also tested for a magnet, and the other methods have spin only where it found one. Free molecules and solids were relaxed in rev-vdW-DF2 too, in cells and meshes of their own, and each method has one cutoff for them and the slab. Atoms count as bonded within 1.22 times the sum of their covalent radii plus 0.1 Å, and hollows of different stacking aren't told apart. Wavenumbers are with the slab held still, so by the reduced mass the stretch of a bond to one of its atoms is too low, by up to about half where that atom is much the lighter.", "search": "The learned potential PET-MAD relaxed 112 starts, which were made by docking it at random sites. It then tried 64 changes to the lowest. Another learned potential relaxed 144 more starts. DFT relaxed 5 of the proposed structures.", "known_errors": ["Against 9 binding energies of H, O and small molecules on Ru, Rh and Ir, derived from measurements, the mean absolute error was 0.33 eV (29% of the mean size) in rev-vdW-DF2, 0.49 (43%) in r²SCAN+rVV10, 0.33 (29%) in optB88-vdW and 0.29 (25%) in RPBE. In rev-vdW-DF2, all of them were too strong. RPBE's error is mostly that of NH₃ and two alkanes, which it binds too weakly or not at all. In rev-vdW-DF2, 7 differences between them of over 0.2 eV (0.61 on average) were 25% off, and 100% had the right sign. So rev-vdW-DF2 missed our pass mark (0.2 eV and 25%, with differences under 50% off and 85% right in sign). Trends between faces are barely tested. No measured case had a halogen, a precursor or a large ligand, or was on Mo or a compound.", "A random 75 early fragments were searched again, about three times as hard and from another seed. In rev-vdW-DF2 that found a state over 0.1 eV lower (3% of a mean formation energy) in 6 of them, by at most 0.8 eV. The larger ones among them had had about 50 to 65 starts on PET-MAD, where later ones have 112."], "formation_energy_eV": {"reaction": "4 CH4(g) → CH3C(CH)CH3* + 4.5 H2(g)", "rev-vdW-DF2": 2.56, "r²SCAN+rVV10": 2.86, "optB88-vdW": 2.53, "RPBE": 3.86, "range": "1.33 eV, 45% of their mean size (0.33 eV without RPBE)", "signs": "agree"}, "in_rev-vdW-DF2": {"bonded": "C to 1 Si and 1 Ta", "bonds_to_the_slab_Å": {"C1–Si(s)": [1.87], "C1–Ta(s)": [2.47]}, "own_bonds_Å": {"C1–C3": 1.38, "C3–C4": 1.5, "C3–C8": 1.5}, "bader_charge_e": -0.74, "bader_charges_e": {"C1": -0.89, "C3": -0.03, "C4": 0.01, "C8": 0.02}, "work_function_eV": {"clean": 4.94, "with_it": 4.3}, "d_band_centre_of_the_bonded_atoms_when_clean_eV": 0.62, "largest_move_of_a_slab_atom_Å": 0.18, "wavenumbers_cm-1": "65 75 143 173 188 238 282 314 411 448 624 768 814 913 956 1031 1043 1118 1271 1347 1356 1402 1404 1416 1430 1505 2907 2925 2974 2981 2982 3021 3030", "poses_and_their_eV_above_it_on_the_structures_mesh": [["C to 1 Si and 1 Ta", 0.0], ["C to 1 Si and 1 Ta", 0.12], ["C to 1 Si and 1 Ta; C to 1 Si", 0.3], ["C to 1 Si and 1 Ta; C to 1 Si", 0.38], ["C to 1 Si and 2 Ta; H to 1 Ta; C to 1 Ta", 0.4]], "structure_Å": "C1 0.00 0.00 1.26; H2 -0.29 1.06 1.35; C3 0.97 -0.44 2.14; C4 1.18 -1.89 2.44; H5 0.57 -2.12 3.34; H6 0.84 -2.56 1.64; H7 2.23 -2.12 2.70; C8 1.64 0.52 3.08; H9 1.29 0.32 4.11; H10 2.73 0.37 3.09; H11 1.43 1.57 2.83; Ta(s) 1.44 0.26 -0.73; Si(s) -1.01 -0.98 0.02"}, "run_times": ["a search for a fragment's poses with the learned potential PET-MAD (98 atoms): 717 s on 16 vCPUs (AMD EPYC).", "relaxations with a learned potential, and not DFT (98 atoms): 18 s on one shared H100.", "rev-vdW-DF2 relaxation of a slab, 6 runs (87 to 98 atoms): 36 to 261 s each on 16 vCPUs (AMD EPYC, Intel Xeon).", "rev-vdW-DF2 single point on a slab, with a search for lower electronic states, 3 runs (87 to 98 atoms): 24 to 393 s each on 16 vCPUs (AMD EPYC).", "r²SCAN+rVV10 single point on a slab, with a search for lower electronic states, 2 runs (87 to 98 atoms): 135 to 224 s each on 16 vCPUs (AMD EPYC).", "optB88-vdW single point on a slab, with a search for lower electronic states, 2 runs (87 to 98 atoms): 43 to 102 s each on 16 vCPUs (AMD EPYC, Intel Xeon).", "RPBE single point on a slab, with a search for lower electronic states, 2 runs (87 to 98 atoms): 48 to 63 s each on 16 vCPUs (AMD EPYC).", "rev-vdW-DF2 force constants of an adsorbate by finite differences in the DFT code, 2 runs (98 atoms): 802 to 964 s each on 16 vCPUs (AMD EPYC, Intel Xeon)."]}